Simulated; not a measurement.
{"defect": "interstitial O", "place": "0.2 Å into the amorphous Al₂O₃ from interface 1, amorphous InGa₃Zn₂O₈ under amorphous Al₂O₃", "stack": "amorphous Al₂O₃ on amorphous InGa₃Zn₂O₈", "series": ["interstitial O in a stack of amorphous Al₂O₃ on amorphous InGa₃Zn₂O₈, by its depth at interface 1, amorphous InGa₃Zn₂O₈ under amorphous Al₂O₃"], "model": "The clean cell has 270 atoms and is 11.0 × 11.0 Å in the plane. It repeats 14 Å of amorphous InGa₃Zn₂O₈ and 11 Å of amorphous Al₂O₃, with no vacuum. The periodic stack has 14 Å of amorphous InGa₃Zn₂O₈ and 11 Å of amorphous Al₂O₃, with two abrupt interfaces and no hydrogen. Both glasses were melted and quenched together, with walls to keep their cations from mixing, on the learned potential NEP89, and then annealed on the learned potential PET-MAD, while a restraint kept the layers from polarising along the normal. This one was chosen from 8 that r²SCAN relaxed, by their energies, gaps, built-in fields and odd coordinations. It was quenched as InGaZnO₄, and Ga then replaced half of the In, evenly in depth and on the sites with fewer neighbours. r²SCAN aged it by keeping whichever of 1022 local disturbances lowered it, and relaxed its atoms and its period at a fixed area. The glass rearranged on that replacement, with atoms moving by up to 2.2 Å, so a site may have other neighbours than in the InGaZnO₄ stack. It is one model of many possible local structures.", "method": "Plane-wave PAW DFT in our DFT code, with waves that fade out about a cutoff of 510 eV and end at 561, the one k-point (¼, ¼, ¼) and 0.01 eV of Gaussian smearing. The meta-GGA r²SCAN and the screened hybrid HSE06 each relaxed all the atoms, at a fixed lattice. The learned potential PET-MAD, which knows no charge, relaxed 120 starts near this site and proposed 32 forms. Rough neutral single points, and then the relaxed states' orbitals, suggested which charges could be stable with the Fermi level between about 0.0 and 4.5 eV on HSE06's scale below. No charge past ±4 was tried, nor past ±2 in a cell that differs from the clean one only by an O atom or an added H. r²SCAN relaxed the likeliest forms, and some that were built by rule, with the charge +2, +1, 0, −1 or −2. In each charge that it held, it also relaxed any new form among the lowest two that another learned potential found from those forms and 32 or more distortions. That search had two rounds, whose starts and forms are counted together, repeats included. The second had more and other distortions, and handed up to twice as many forms to r²SCAN. HSE06 relaxed the lowest of them and further starts, with the charge +2, +1, 0, −1 or −2. Each charge's lowest state was then solved again, in every functional, with a free spin and a search for lower electronic states. A charge counts only if it stays at the defect. Its periodic images are removed by this study's own solution of Komsa and Pasquarello's model, with a Gaussian charge and a fitted dipole between layers of calculated permittivity, lined up at the far atoms. As a check, HSE06 relaxed each state again in a cell of twice the area, without that search. A layer's band edges are calculated apart, in the same functional on a k-mesh, and lined up by the potential at its inner atoms. They are the bulk material's, and lack a thin layer's confinement, though a monolayer's are those of the lone sheet. A crystal's have r²SCAN's shift from spin–orbit coupling, which nothing else has, and a glass's lie in the tails of its bands. No energy has vibrations or temperature.", "known_errors": "Against 10 measured levels of dangling bonds at Si and SiC under SiO₂, HSE06 was 0.58 eV off on average (28% of the gap). That failed our check, as it did no better between like cases than predicting no change. On Si its +1/0 levels were on average 0.31 eV too low (28%), and its 0/−1 levels 0.13 eV too high (12%). On SiC those of a C adatom over a second-layer C, which may not be the measured centre, were 2.01 eV too high (62%). Against 46 measured levels of main-group defects in bulk crystals, placed in the middle of such stacks' channels, HSE06 gave a value for 43, and was 0.13 eV off on average (7% of the gap). That missed our marks, but beat predicting no change between like cases. Against 24 measured levels of transition metals placed likewise, HSE06 was 0.18 eV off on average (13% of the gap). That passed our check. Against 9 measured levels in insulators, which are less surely assigned, HSE06 gave a value for 7, and was 0.54 eV off on average (8% of the insulator's calculated gap), mostly too low. That missed our marks, but beat predicting no change between like cases. Against 36 measured valence offsets at insulators, HSE06 was 0.73 eV off on average (36% of their size), mostly too low. That missed our marks, but beat predicting no change between like cases. HSE06's isotropic hyperfine couplings were a median of 22% from 9 measured ones. That missed our marks, but beat predicting no change between like cases. A 4×4 k-mesh moved r²SCAN's formation energies of seven defects by up to 0.03 eV (about 1%) in a stack on Si that is 12 Å wide, and a Si vacancy's by 0.18 eV (about 5%) in one of 11 Å. The search for forms had one round unless the method says two, and it can miss a lower one, above all in a glass. After one round, a harder search put some charge over 0.1 eV lower in r²SCAN in 18 of 70 random defects, by 0.55 eV on average (19% of those formation energies) and up to 1.3. After two, a third round did so in 8 of 50 others, by 0.47 eV on average (23% of those formation energies) and up to 1.0. A state with fewer than two unpaired electrons had our DFT code's light search for lower electronic states, and its standard one lowered none of 180 such states. In 139 defects, VASP's r²SCAN levels on the same structures differed by 0.02 eV on average (0.8% of the first layer's HSE06 gap).", "notes": ["In charge 0 the atoms ended in different forms in HSE06 and r²SCAN, so part of their difference is one of structure.", "The defect may have further levels in its own layer's wider gap, since a charge whose orbital lies in the bands of amorphous InGa₃Zn₂O₈ can't be kept on it here.", "In charge −1 it lies 1.7 Å into the amorphous InGa₃Zn₂O₈ from interface 1, amorphous InGa₃Zn₂O₈ under amorphous Al₂O₃.", "In charge −2 it lies 1.7 Å into the amorphous InGa₃Zn₂O₈ from interface 1, amorphous InGa₃Zn₂O₈ under amorphous Al₂O₃.", "In HSE06 the valence band of amorphous Al₂O₃ reaches into the gap of amorphous InGa₃Zn₂O₈, to 0.26 eV, so a level or a Fermi level under that lies in that band.", "In the cell of twice the area, the stack rearranged far from the defect in charge −2, so that gives no check."], "conventions": "Edges, levels and orbitals count from each functional's own valence edge of amorphous InGa₃Zn₂O₈, where that layer comes nearest to the defect. A formation energy has the Fermi level there, and exchanges atoms with O₂ molecules. Atoms keep their numbers in the clean stack. The near atoms' places count from the defect's centre, with z across the layers. Each is at its periodic image nearest that, so a bond may cross the cell's edge. An IAO charge is an atom's charge in our DFT code's intrinsic atomic orbitals. A distortion includes any shift of whole layers against each other, which so small a cell can exaggerate.", "band_edges_eV": {"HSE06": {"amorphous InGa₃Zn₂O₈": {"valence": 0.0, "conduction": 2.86}, "amorphous Al₂O₃": {"valence": 0.26, "conduction": 5.7}}, "HISS": {"amorphous InGa₃Zn₂O₈": {"valence": 0.0, "conduction": 3.81}, "amorphous Al₂O₃": {"valence": 0.2, "conduction": 6.71}}, "TASK": {"amorphous InGa₃Zn₂O₈": {"valence": 0.0, "conduction": 2.71}, "amorphous Al₂O₃": {"valence": 0.16, "conduction": 6.27}}, "r²SCAN": {"amorphous InGa₃Zn₂O₈": {"valence": 0.0, "conduction": 1.71}, "amorphous Al₂O₃": {"valence": 0.2, "conduction": 4.57}}}, "lowest held charges as the Fermi level rises through the gap of amorphous InGa₃Zn₂O₈": {"HSE06": ["+1", "0", "−2"], "HISS": ["+1", "0", "−2"], "r²SCAN": ["+1", "0", "−2"]}, "charge_transition_levels": [{"charges": "+1/0", "eV": {"HSE06": 1.75, "HISS": 2.29, "TASK": 0.93}, "against amorphous InGa₃Zn₂O₈": {"in the gap": ["HSE06", "HISS", "TASK", "r²SCAN"]}, "in_HSE06": {"both_charges_can_be_the_lowest": true, "mass_weighted_distortion_angstrom_root_u": 8.4, "note": "The two charges differ in their bonds, so the distortion and any relaxation energy include that rebonding, which may have a barrier.", "from the edges of amorphous InGa₃Zn₂O₈, eV": {"over_valence": 1.75, "under_conduction": 1.12}, "from the edges of amorphous Al₂O₃, eV": {"over_valence": 1.48, "under_conduction": 3.96}, "at the fixed atoms of charge +1": {"vertical_level_eV": 3.7, "relaxation_energy_eV": 1.95}, "eV in a cell of twice the area": 1.7}}, {"charges": "0/−1", "eV": {"HSE06": 2.59, "HISS": 3.1, "TASK": 1.15, "r²SCAN": 1.39}, "against amorphous InGa₃Zn₂O₈": {"in the gap": ["HSE06", "HISS", "TASK", "r²SCAN"]}, "in_HSE06": {"both_charges_can_be_the_lowest": false, "mass_weighted_distortion_angstrom_root_u": 16.2, "note": "The two charges differ in their bonds, so the distortion and any relaxation energy include that rebonding, which may have a barrier.", "from the edges of amorphous InGa₃Zn₂O₈, eV": {"over_valence": 2.59, "under_conduction": 0.27}, "from the edges of amorphous Al₂O₃, eV": {"over_valence": 2.32, "under_conduction": 3.11}, "eV in a cell of twice the area": 2.67}}, {"charges": "0/−2", "eV": {"HSE06": 2.22, "HISS": 2.79, "r²SCAN": 1.21}, "against amorphous InGa₃Zn₂O₈": {"in the gap": ["HSE06", "HISS", "TASK", "r²SCAN"]}, "in_HSE06": {"both_charges_can_be_the_lowest": true, "note": "The two charges differ in their bonds, so the distortion and any relaxation energy include that rebonding, which may have a barrier.", "from the edges of amorphous InGa₃Zn₂O₈, eV": {"over_valence": 2.22, "under_conduction": 0.64}, "from the edges of amorphous Al₂O₃, eV": {"over_valence": 1.96, "under_conduction": 3.48}}}, {"charges": "−1/−2", "eV": {"r²SCAN": 1.03}, "against amorphous InGa₃Zn₂O₈": {"in the gap": ["HSE06", "HISS", "TASK", "r²SCAN"]}, "in_HSE06": {"both_charges_can_be_the_lowest": false, "note": "The two charges differ in their bonds, so the distortion and any relaxation energy include that rebonding, which may have a barrier.", "from the edges of amorphous InGa₃Zn₂O₈, eV": {"under_conduction": 1.01}, "from the edges of amorphous Al₂O₃, eV": {"over_valence": 1.59, "under_conduction": 3.85}, "at the fixed atoms of charge −1": {"vertical_level_eV": 3.85, "relaxation_energy_eV": 1.99}, "at the fixed atoms of charge −2": {"vertical_level_eV": 0.29, "relaxation_energy_eV": 1.56}}}], "U = E(q+1) + E(q−1) − 2E(q), in eV, by q": {"0": {"HSE06": 0.84, "HISS": 0.81, "TASK": 0.22, "r²SCAN": 0.66}}, "charge_states": [{"charge": "+1", "formation_energy_eV": {"HSE06": -1.07, "HISS": -1.71, "r²SCAN": -0.11}, "in_HSE06": {"atoms": [{"atom": "O271", "bonds_angstrom": {"O264": 1.299, "Ga11": 2.289}, "bond_angles_degrees": [117.8], "iao_charge": -0.18}, {"atom": "O264", "bonds_angstrom": {"O271": 1.299, "Ga14": 1.964}, "bond_angles_degrees": [110.8], "iao_charge": -0.24, "iao_charge_in_the_clean_stack": -0.89}, {"atom": "O82", "bonds_angstrom": {"Al172": 1.892, "Al153": 1.911, "Al171": 1.994, "Al176": 2.191}, "bond_angles_degrees": [86.7, 91.8, 94.0, 96.1, 96.2, 171.9], "iao_charge": -0.87, "iao_charge_in_the_clean_stack": -0.87}, {"atom": "Al149", "bonds_angstrom": {"O105": 1.736, "O134": 1.758, "O204": 1.759, "O130": 1.779}, "bond_angles_degrees": [93.3, 94.5, 112.7, 115.3, 118.5, 118.7], "iao_charge": 1.31, "iao_charge_in_the_clean_stack": 1.29}, {"atom": "Al146", "bonds_angstrom": {"O225": 1.801, "O133": 1.824, "O115": 1.829, "O113": 1.84}, "bond_angles_degrees": [80.7, 94.1, 101.4, 102.5, 107.5, 161.8], "iao_charge": 1.38, "iao_charge_in_the_clean_stack": 1.35}, {"atom": "O213", "bonds_angstrom": {"Al167": 1.786, "Al189": 1.909, "Al186": 1.934}, "bond_angles_degrees": [93.3, 112.0, 115.5], "iao_charge": -0.87, "iao_charge_in_the_clean_stack": -0.85}, {"atom": "Al150", "bonds_angstrom": {"O234": 1.787, "O233": 1.802, "O270": 1.802, "O219": 1.872, "O236": 1.886}, "iao_charge": 1.31, "iao_charge_in_the_clean_stack": 1.31}, {"atom": "O199", "bonds_angstrom": {"Al183": 1.778, "Al178": 1.798, "Al145": 1.923}, "bond_angles_degrees": [87.9, 127.1, 140.2], "iao_charge": -0.9, "iao_charge_in_the_clean_stack": -0.89}], "new_bonds_angstrom": {"Ga11–O271": 2.29, "O97–Al187": 1.95, "Al150–O236": 1.89, "Al178–O199": 1.8, "O264–O271": 1.3}, "broken_bonds_angstrom": {"O82–Al149": 2.62, "Al146–O213": 2.5, "Al150–O199": 2.93, "Al178–O264": 3.76, "Al187–O249": 2.51}, "largest_move_of_a_host_atom_angstrom": {"within 5 Å": 1.11, "beyond": 0.52}, "hirshfeld_spins": {"O271": 0.54, "O264": 0.42}, "hyperfine_couplings_MHz": [{"atom": "O271", "isotope": "O-17", "isotropic": -54.3, "principal_values": [-253.5, 43.2, 47.3]}, {"atom": "O264", "isotope": "O-17", "isotropic": -44.1, "principal_values": [-201.2, 31.8, 37.2]}, {"atom": "Ga14", "isotope": "Ga-69", "isotropic": -44.1, "principal_values": [-45.8, -43.9, -42.6]}, {"atom": "O101", "isotope": "O-17", "isotropic": -3.8, "principal_values": [-6.6, -2.5, -2.3]}], "localised_orbitals": [{"eV": -0.13, "spin": "down", "share_on_the_near_atoms": 0.84, "largest_shares": {"O271": 0.39, "O264": 0.28}}, {"eV": 3.14, "spin": "down", "filling": 0.0, "share_on_the_near_atoms": 0.98, "largest_shares": {"O271": 0.51, "O264": 0.4}}], "included_correction_for_periodic_images_eV": 0.05, "near_atoms_angstrom": {"O271": [-0.01, -0.19, -0.15], "O264": [-0.24, -1.02, -1.13], "Ga11": [-0.47, 2.02, -0.49], "Al178": [-0.25, 0.64, 2.24], "O101": [-1.19, 1.76, 1.26], "O122": [1.51, 1.97], "O193": [-1.39, 1.36, -1.92], "O106": [1.37, 2.4, -0.37], "O262": [-0.96, -0.89, 2.52], "Ga14": [0.09, -2.87, -0.58], "O225": [2.95, -0.66, 0.25], "Ga25": [2.75, 1.29, 0.51], "O260": [-0.87, -3.02, 1.01], "Zn44": [-3.06, 0.51, -1.54], "Zn43": [-0.46, 0.52, -3.45], "O115": [1.64, -2.44, 2.03], "O84": [1.85, -2.99, -1.14], "Al146": [3.27, -1.66, 1.72], "O199": [-0.04, 1.33, 3.88], "Al183": [1.62, 1.76, 3.42], "O270": [0.25, -2.17, 4.44], "O113": [3.65, -3.37, 1.16], "O134": [2.87, 4.44, 0.5], "O133": [4.94, -0.98, 1.98], "Al145": [-1.43, 1.88, 5.1], "Al171": [3.27, 4.01, 2.28], "O213": [3.64, -1.53, 4.19], "Al150": [-0.25, -0.97, 5.69], "O233": [-1.98, -1.45, 5.55], "Al167": [2.9, -0.37, 5.33], "O130": [4.25, 3.85, -2.14], "Al149": [4.35, 4.37, -0.45], "Al172": [-5.24, 2.85, 1.77], "O204": [-5.42, 3.2, -0.01], "O234": [1.42, -0.57, 6.17], "O219": [-0.78, 0.71, 6.33], "Al186": [5.45, 3.73], "Al153": [-4.15, 5.46, 1.79], "O105": [4.94, -5.05, -0.86], "Al189": [4.15, -3.21, 4.94], "O82": [5.15, 4.62, 2.04], "O236": [-0.28, -1.99, 7.28], "Al176": [-5.43, 4.69, 4.19]}}, "change of HSE06's formation energy in a cell of twice the area, eV": -0.01, "higher_forms_without_the_electronic_search": {"HSE06": [{"eV_higher": 0.03, "new_bonds_angstrom": {"Ga14–O271": 1.94, "Zn43–O264": 2.13, "O97–Al187": 1.95, "Al150–O236": 1.88, "Al178–O199": 1.77, "O264–O271": 1.3}, "broken_bonds_angstrom": {"Ga14–O264": 2.67, "O82–Al149": 2.63, "Al146–O213": 2.57, "Al150–O199": 2.93, "Al178–O264": 4.51, "Al187–O249": 2.52}}], "r²SCAN": [{"eV_higher": 0.04, "new_bonds_angstrom": {"Ga14–O271": 1.94, "Zn43–O264": 2.13, "O97–Al187": 1.95, "Al150–O236": 1.89, "Al178–O199": 1.78, "O264–O271": 1.32}, "broken_bonds_angstrom": {"Ga14–O264": 2.69, "O82–Al149": 2.59, "Al146–O213": 2.48, "Al150–O199": 2.92, "Al178–O264": 4.47, "Al187–O249": 2.52}}, {"eV_higher": 0.93, "new_bonds_angstrom": {"Ga14–O241": 1.9, "Zn43–O264": 2.22, "Zn59–O90": 2.07, "Zn59–O105": 2.14, "O97–Al187": 1.95, "Al150–O236": 1.9, "Al178–O199": 1.79, "O264–O271": 1.33}, "broken_bonds_angstrom": {"Ga14–O260": 3.49, "Zn59–O138": 3.25, "Zn59–O241": 3.34, "Al150–O199": 2.93, "Al178–O264": 4.42, "Al187–O249": 2.55}}]}}, {"charge": "0", "formation_energy_eV": {"HSE06": 0.68, "HISS": 0.58, "r²SCAN": 0.62}, "in_HSE06": {"net_spin_moment_mu_B": 0, "atoms": [{"atom": "O271", "bonds_angstrom": {"O264": 1.453, "Al178": 2.013, "Ga11": 2.109}, "bond_angles_degrees": [87.0, 108.6, 123.6], "iao_charge": -0.45}, {"atom": "Zn44", "bonds_angstrom": {"O74": 1.94, "O193": 1.981, "O83": 2.05, "O264": 2.148}, "bond_angles_degrees": [80.3, 85.1, 111.8, 114.9, 131.8, 134.7], "iao_charge": 1.53, "iao_charge_in_the_clean_stack": 1.52}, {"atom": "O253", "bonds_angstrom": {"Ga18": 1.825, "Ga8": 1.855}, "bond_angles_degrees": [99.3, 125.6, 131.5], "iao_charge": -0.91}, {"atom": "O82", "bonds_angstrom": {"Al172": 1.889, "Al153": 1.906, "Al171": 1.991, "Al176": 2.177}, "bond_angles_degrees": [87.1, 91.9, 94.2, 95.8, 96.2, 172.0], "iao_charge": -0.87, "iao_charge_in_the_clean_stack": -0.87}, {"atom": "Al149", "bonds_angstrom": {"O105": 1.743, "O204": 1.759, "O134": 1.759, "O130": 1.771}, "bond_angles_degrees": [92.5, 97.2, 113.0, 114.0, 117.2, 119.0], "iao_charge": 1.3, "iao_charge_in_the_clean_stack": 1.29}, {"atom": "Al146", "bonds_angstrom": {"O225": 1.786, "O115": 1.822, "O133": 1.826, "O113": 1.845}, "bond_angles_degrees": [80.7, 93.4, 102.2, 106.3, 106.9, 158.5], "iao_charge": 1.38, "iao_charge_in_the_clean_stack": 1.35}, {"atom": "O213", "bonds_angstrom": {"Al167": 1.778, "Al189": 1.895, "Al186": 1.925}, "bond_angles_degrees": [93.8, 112.1, 117.3], "iao_charge": -0.88, "iao_charge_in_the_clean_stack": -0.85}, {"atom": "Al150", "bonds_angstrom": {"O234": 1.788, "O270": 1.793, "O233": 1.807, "O219": 1.864, "O236": 1.902}, "iao_charge": 1.31, "iao_charge_in_the_clean_stack": 1.31}], "new_bonds_angstrom": {"Ga3–O103": 2.24, "Ga11–O271": 2.11, "Zn44–O264": 2.15, "O82–Al176": 2.18, "O97–Al187": 1.96, "Al150–O236": 1.9, "Al178–O199": 1.99, "Al178–O271": 2.01, "O264–O271": 1.45}, "broken_bonds_angstrom": {"Zn44–O253": 2.86, "O82–Al149": 2.63, "Al146–O213": 2.56, "Al150–O199": 2.95, "Al178–O264": 3.07, "Al187–O249": 2.51}, "largest_move_of_a_host_atom_angstrom": {"within 5 Å": 0.95, "beyond": 0.49}, "localised_orbitals": [{"eV": 0.1, "spin": "both", "share_on_the_near_atoms": 0.74, "largest_shares": {"O271": 0.31, "O264": 0.18, "O193": 0.07, "O216": 0.06}}, {"eV": 0.33, "spin": "both", "share_on_the_near_atoms": 0.92, "largest_shares": {"O264": 0.42, "O271": 0.38}}], "included_correction_for_periodic_images_eV": 0.0, "near_atoms_angstrom": {"O271": [0.0, 0.0, 0.0], "O264": [-0.92, -0.88, -0.71], "Al178": [-0.24, 0.55, 1.92], "Ga11": [-0.45, -0.51], "O101": [-1.25, 1.83, 1.24], "O122": [1.55, 0.74, 1.91], "Ga14": [-0.15, -2.59, -0.62], "O193": [-1.4, 1.41, -1.98], "O106": [1.41, 2.44, -0.43], "O262": [-0.96, -0.91, 2.53], "Zn44": [-2.73, 0.1, -1.32], "O225": [3.0, 0.24], "Ga25": [2.77, 1.31, 0.48], "O260": [-0.89, -3.05], "O84": [1.63, -2.79, -1.16], "Zn43": [-0.46, 0.62, -3.47], "O115": [1.64, -2.43, 2.05], "Al146": [3.25, -1.65, 1.69], "O83": [-4.59, 0.34, -0.5], "O74": [-3.65, -0.89, -2.71], "O270": [0.22, -2.19, 4.44], "O113": [3.6, -3.36, 1.09], "O134": [2.89, 4.44, 0.48], "O133": [4.93, 1.99], "O253": [-4.34, 2.1, -2.6], "Al171": [3.27, 4.01, 2.27], "Al150": [-0.26, -0.97, 5.66], "O213": [3.63, -1.54, 4.22], "Ga8": [-5.5, 1.79, -1.19], "Zn53": [-4.66, 0.42, -3.65], "Al167": [2.89, -0.35, 5.32], "Ga18": [-3.6, 3.64, -3.25], "O233": [-1.45, 5.54], "O130": [4.24, 3.92, -2.17], "Al149": [4.38, 4.37, -0.46], "Al172": [-5.24, 2.86, 1.77], "O204": [-5.4, 3.18, -0.02], "O234": [1.41, -0.59], "O219": [-0.77, 0.7, 6.29], "Al186": [5.43, -1.06, 3.74], "Al153": [-4.16, 5.46, 1.8], "O105": [5.02, -5.06, -0.84], "Al189": [4.13, -3.21, 4.95], "O82": [5.15, 4.62, 2.05], "O236": [-0.3, -1.99, 7.27], "Al176": [-5.45, 4.68, 4.18]}}, "change of HSE06's formation energy in a cell of twice the area, eV": -0.05, "higher_forms_without_the_electronic_search": {"r²SCAN": [{"eV_higher": 0.08, "net_spin_moment_mu_B": 0, "new_bonds_angstrom": {"Ga3–O103": 2.25, "Ga11–O271": 2.11, "Zn44–O264": 2.14, "O82–Al176": 2.21, "O97–Al187": 1.96, "Al150–O236": 1.91, "Al178–O199": 2.01, "Al178–O271": 2.02, "O264–O271": 1.49}, "broken_bonds_angstrom": {"Zn44–O253": 2.83, "O82–Al149": 2.59, "Al146–O213": 2.48, "Al150–O199": 2.93, "Al178–O264": 3.09, "Al187–O249": 2.51}}, {"eV_higher": 0.25, "net_spin_moment_mu_B": 0, "new_bonds_angstrom": {"Ga11–O271": 2.1, "Al178–O271": 1.91, "O264–O271": 1.5}}, {"eV_higher": 0.32, "net_spin_moment_mu_B": 0, "new_bonds_angstrom": {"Ga3–O103": 2.13, "Ga7–O271": 1.98, "O82–Al176": 2.17, "O264–O271": 1.49}, "broken_bonds_angstrom": {"Ga7–O119": 2.89, "O82–Al149": 2.59, "Al146–O213": 2.51}}, {"eV_higher": 0.43, "net_spin_moment_mu_B": 0, "new_bonds_angstrom": {"Ga8–O271": 1.89, "Zn44–O264": 2.15, "O117–O271": 1.47}, "broken_bonds_angstrom": {"Ga8–O117": 2.68, "Zn44–O253": 3.14}}, {"eV_higher": 0.48, "net_spin_moment_mu_B": 0, "new_bonds_angstrom": {"Ga7–O271": 1.95, "Ga39–O271": 2.2, "O117–O271": 1.46}}, {"eV_higher": 0.52, "net_spin_moment_mu_B": 0, "new_bonds_angstrom": {"Ga3–O103": 2.25, "Ga39–O72": 2.21, "Zn43–O271": 1.92, "O70–O271": 1.48}, "broken_bonds_angstrom": {"Zn43–O70": 2.76}}]}}, {"charge": "−1", "formation_energy_eV": {"HSE06": 3.27, "HISS": 3.68, "r²SCAN": 2.01}, "in_HSE06": {"atoms": [{"atom": "O271", "bonds_angstrom": {"Ga7": 1.866, "Zn43": 1.982}, "bond_angles_degrees": [140.8]}, {"atom": "Ga7", "bonds_angstrom": {"O84": 1.836, "O225": 1.842, "O271": 1.866, "O102": 1.881}, "bond_angles_degrees": [97.1, 104.2, 105.8, 106.4, 107.7, 133.0], "iao_charge": 1.16, "iao_charge_in_the_clean_stack": 1.17}, {"atom": "O119", "bonds_angstrom": {"Al169": 1.728, "Ga12": 1.795}, "bond_angles_degrees": [114.1], "iao_charge": -0.89, "iao_charge_in_the_clean_stack": -0.81}, {"atom": "Zn43", "bonds_angstrom": {"O271": 1.982, "O104": 1.995, "O193": 2.016, "O245": 2.19}, "bond_angles_degrees": [80.0, 87.2, 108.9, 120.3, 124.8, 141.0], "iao_charge": 1.53, "iao_charge_in_the_clean_stack": 1.52}, {"atom": "O70", "bonds_angstrom": {"Ga39": 1.885, "In31": 2.075, "In36": 2.209}, "bond_angles_degrees": [93.8, 102.4, 116.1], "iao_charge": -0.85, "iao_charge_in_the_clean_stack": -0.92}, {"atom": "O82", "bonds_angstrom": {"Al172": 1.883, "Al153": 1.904, "Al171": 2.065, "Al176": 2.128}, "bond_angles_degrees": [87.2, 91.3, 94.4, 96.2, 98.1, 172.1], "iao_charge": -0.87, "iao_charge_in_the_clean_stack": -0.87}, {"atom": "Al149", "bonds_angstrom": {"O105": 1.731, "O204": 1.757, "O134": 1.763, "O130": 1.787}, "bond_angles_degrees": [91.8, 94.1, 114.4, 115.6, 117.3, 119.2], "iao_charge": 1.3, "iao_charge_in_the_clean_stack": 1.29}, {"atom": "Al146", "bonds_angstrom": {"O225": 1.766, "O113": 1.81, "O133": 1.828, "O115": 1.837}, "bond_angles_degrees": [81.8, 96.5, 103.6, 108.1, 119.5, 148.3], "iao_charge": 1.39, "iao_charge_in_the_clean_stack": 1.35}], "new_bonds_angstrom": {"Ga3–O103": 2.08, "Ga7–O271": 1.87, "Zn43–O271": 1.98, "O82–Al176": 2.13}, "broken_bonds_angstrom": {"Ga7–O119": 3.14, "Zn43–O70": 2.4, "O82–Al149": 2.64, "Al146–O213": 2.87}, "largest_move_of_a_host_atom_angstrom": {"within 5 Å": 1.06, "beyond": 0.35}, "hirshfeld_spins": {"O271": 0.71, "O264": 0.2}, "hyperfine_couplings_MHz": [{"atom": "O271", "isotope": "O-17", "isotropic": -71.8, "principal_values": [-313.3, 48.4, 49.5]}, {"atom": "O264", "isotope": "O-17", "isotropic": -89.7, "principal_values": [-162.5, -53.5, -53.1]}, {"atom": "Ga7", "isotope": "Ga-69", "isotropic": -83.0, "principal_values": [-85.9, -83.6, -79.5]}, {"atom": "O70", "isotope": "O-17", "isotropic": -26.5, "principal_values": [-45.8, -17.0, -16.9]}], "localised_orbitals": [{"eV": 3.62, "spin": "down", "filling": 0.0, "share_on_the_near_atoms": 0.81, "largest_shares": {"O271": 0.52, "O264": 0.15}}], "included_correction_for_periodic_images_eV": 0.04, "near_atoms_angstrom": {"O264": [-0.41, -0.24], "Al178": [-0.29, 0.18, 1.25], "O271": [0.86, 0.03, -1.9], "O101": [-1.2, 1.71, 1.02], "O122": [1.32, 0.71, 1.79], "Ga11": [-0.51, 2.24, -0.69], "Ga14": [-0.22, -2.53, -0.59], "O262": [-0.98, -0.88, 2.46], "O106": [1.33, 2.53, -0.44], "O193": [-1.46, 1.51, -2.03], "Ga7": [2.29, -1.1, -1.48], "O225": [2.9, -0.56, 0.16], "Ga25": [2.7, 1.37, 0.47], "O84": [1.55, -2.76, -1.17], "Zn44": [0.55, -1.46], "O260": [-3.1, 1.06], "Zn43": [-0.41, 0.43, -3.37], "O115": [1.62, -2.45, 1.98], "Al146": [3.22, -1.7, 1.47], "O70": [1.72, 1.5, -3.69], "O102": [3.06, -1.14, -3.2], "In31": [2.48, 3.0, -2.48], "O104": [-1.15, -4.48], "O113": [3.6, -3.43, 1.07], "O134": [2.88, 4.42, 0.5], "O133": [4.84, -1.01, 1.96], "Ga12": [-4.37, -2.3, -2.02], "Ga39": [2.98, 0.3, -4.42], "O245": [-0.5, 1.43, -5.31], "Al171": [3.21, 3.92, 2.31], "O119": [5.14, -2.3, -1.02], "Al172": [-5.25, 2.82, 1.77], "Al169": [5.06, -3.61, 0.12], "O130": [4.32, 3.92, -2.15], "Al149": [4.37, 4.4, -0.43], "O204": [-5.42, 3.2, 0.0], "In36": [1.4, 2.55, -5.61], "Al153": [-4.16, 5.42, 1.83], "O105": [5.02, -5.05, -0.83], "O82": [5.15, 4.58, 2.08], "Al176": [-5.46, 4.66, 4.18]}}, "change of HSE06's formation energy in a cell of twice the area, eV": 0.04, "higher_forms_without_the_electronic_search": {"HSE06": [{"eV_higher": 0.22, "new_bonds_angstrom": {"Ga11–O271": 2.02, "Zn44–O264": 2.07, "O82–Al176": 2.1, "Al178–O271": 1.75}, "broken_bonds_angstrom": {"Zn44–O253": 2.93, "O82–Al149": 2.63, "Al178–O264": 3.49}}], "r²SCAN": [{"eV_higher": 0.19, "new_bonds_angstrom": {"Ga11–O271": 2.04, "Zn44–O264": 2.06, "O82–Al176": 2.12, "Al178–O271": 1.75}, "broken_bonds_angstrom": {"Zn44–O253": 2.92, "O82–Al149": 2.61, "Al178–O264": 3.5}}, {"eV_higher": 0.51, "new_bonds_angstrom": {"Ga2–O84": 2.06, "Ga3–O103": 1.97, "Ga7–O271": 1.92, "Ga14–O268": 2.02, "Ga14–O271": 1.97, "Zn44–O264": 2.15, "Zn56–O241": 2.17, "O82–Al176": 2.14}, "broken_bonds_angstrom": {"Ga7–O119": 3.12, "Ga14–O84": 3.63, "Zn41–O103": 2.41, "Zn44–O253": 2.68, "O82–Al149": 2.68, "Al146–O213": 2.8}}, {"eV_higher": 0.71, "new_bonds_angstrom": {"Ga7–O117": 2.02, "Ga7–O271": 2.05, "Ga14–O271": 2.23, "Zn43–O271": 2.05, "O84–Al182": 1.91}, "broken_bonds_angstrom": {"Ga7–O84": 3.02, "Zn43–O245": 2.85}}]}}, {"charge": "−2", "formation_energy_eV": {"HSE06": 5.12, "r²SCAN": 3.04}, "in_HSE06": {"net_spin_moment_mu_B": 0, "atoms": [{"atom": "O271", "bonds_angstrom": {"Ga7": 1.843, "Ga14": 1.941, "Zn43": 2.015}, "bond_angles_degrees": [117.8, 120.4, 120.9], "iao_charge": -0.93}, {"atom": "Ga7", "bonds_angstrom": {"O84": 1.833, "O271": 1.843, "O225": 1.863, "O102": 1.872}, "bond_angles_degrees": [87.5, 102.7, 105.6, 112.2, 122.3, 122.7], "iao_charge": 1.11, "iao_charge_in_the_clean_stack": 1.17}, {"atom": "O119", "bonds_angstrom": {"Al169": 1.717, "Ga12": 1.788}, "bond_angles_degrees": [118.6], "iao_charge": -0.88, "iao_charge_in_the_clean_stack": -0.81}, {"atom": "Ga14", "bonds_angstrom": {"O138": 1.895, "O264": 1.903, "O271": 1.941, "O260": 2.001, "O268": 2.105}, "iao_charge": 1.1, "iao_charge_in_the_clean_stack": 1.12}, {"atom": "O84", "bonds_angstrom": {"Ga7": 1.833, "Zn59": 1.963, "Ga2": 2.024}, "bond_angles_degrees": [91.3, 92.5, 118.7], "iao_charge": -0.96, "iao_charge_in_the_clean_stack": -0.92}, {"atom": "Zn41", "bonds_angstrom": {"O248": 1.975, "O258": 2.009, "O132": 2.037, "O266": 2.233}, "bond_angles_degrees": [81.1, 81.5, 98.0, 98.1, 100.2, 178.7], "iao_charge": 1.54, "iao_charge_in_the_clean_stack": 1.53}, {"atom": "O103", "bonds_angstrom": {"Ga12": 1.916, "Ga3": 1.991, "In40": 2.189}, "bond_angles_degrees": [94.0, 115.2, 117.0], "iao_charge": -0.85, "iao_charge_in_the_clean_stack": -0.92}, {"atom": "Zn43", "bonds_angstrom": {"O193": 2.008, "O271": 2.015, "O104": 2.041, "O70": 2.227}, "bond_angles_degrees": [99.1, 101.7, 103.4, 107.7, 121.3, 121.6], "iao_charge": 1.52, "iao_charge_in_the_clean_stack": 1.52}], "new_bonds_angstrom": {"Ga2–O84": 2.02, "Ga3–O103": 1.99, "Ga7–O271": 1.84, "Ga14–O268": 2.1, "Ga14–O271": 1.94, "Zn43–O271": 2.02, "Zn44–O264": 2.02, "Zn56–O241": 2.15, "O82–Al176": 2.08}, "broken_bonds_angstrom": {"Ga7–O119": 3.24, "Ga14–O84": 3.73, "Zn41–O103": 2.45, "Zn43–O245": 2.71, "Zn44–O253": 2.78, "O82–Al149": 2.71, "Al146–O213": 2.93}, "largest_move_of_a_host_atom_angstrom": {"within 5 Å": 1.16, "beyond": 0.65}, "localised_orbitals": [{"eV": 0.56, "spin": "both", "share_on_the_near_atoms": 0.79, "largest_shares": {"O84": 0.29, "O271": 0.25, "O264": 0.13}}], "included_correction_for_periodic_images_eV": 0.16, "near_atoms_angstrom": {"O264": [-1.18, -0.48, -0.11], "Al178": [-0.5, 0.29, 1.31], "O122": [1.21, 0.69, 1.73], "O271": [0.49, -1.25, -1.89], "Ga11": [-0.52, 2.32, -0.68], "Ga14": [-0.82, -2.21, -0.82], "O101": [-1.23, 1.89, 1.07], "O193": [-1.28, 1.47, -2.06], "O225": [2.78, -0.62, 0.06], "O106": [1.33, 2.48, -0.47], "O262": [-1.03, -0.83, 2.55], "Zn44": [-2.68, 0.32, -1.19], "Ga25": [2.68, 1.34, 0.42], "Ga7": [2.29, -1.42, -1.55], "Zn43": [-0.19, 0.18, -3.14], "O260": [-0.91, -2.98, 1.02], "O115": [1.64, -2.39, 1.97], "O268": [-2.79, -2.94, -0.92], "O70": [1.64, 1.38, -3.59], "O138": [-0.67, -3.84, -1.78], "O84": [2.61, -3.19, -1.91], "O102": [3.15, -1.02, -3.17], "O104": [-1.04, -1.02, -4.56], "Zn59": [1.09, -4.35, -2.35], "Ga12": [-4.23, -2.23, -1.96], "Ga3": [-2.35, -4.31, -2.49], "Ga2": [2.96, -2.82, -3.87], "O119": [5.36, -2.21, -0.86], "Al169": [5.05, -3.59, 0.11], "O103": [-4.14, -3.74, -3.14], "O266": [-1.77, -4.41, -4.28], "O132": [-2.32, -2.66, -6.38], "Zn41": [-3.58, -4.0, -5.51], "In40": [5.22, -5.17, -2.93], "O258": [-2.94, 5.35, -6.45], "O248": [-5.2, -3.59, -6.58]}}, "higher_forms_without_the_electronic_search": {"HSE06": [{"eV_higher": 0.03, "net_spin_moment_mu_B": 0, "new_bonds_angstrom": {"Ga3–O103": 2.09, "Ga7–O271": 1.83, "Ga14–O271": 1.99, "Zn43–O271": 1.92, "Zn44–O264": 2.06, "O82–Al176": 2.12}, "broken_bonds_angstrom": {"Ga7–O119": 3.04, "Zn44–O253": 3.08, "O82–Al149": 2.66, "Al146–O213": 2.94}}], "r²SCAN": [{"eV_higher": 0.35, "net_spin_moment_mu_B": 0, "new_bonds_angstrom": {"Ga3–O103": 2.04, "Ga7–O271": 1.82, "Ga11–O271": 2.13, "Ga29–O261": 2.29, "Zn43–O271": 1.97, "Zn44–O264": 2.07, "O82–Al176": 2.09}, "broken_bonds_angstrom": {"Ga7–O119": 3.61, "Zn43–O70": 2.45, "Zn44–O253": 3.07, "O82–Al149": 2.69, "Al146–O213": 3.0}}, {"eV_higher": 0.39, "net_spin_moment_mu_B": 0, "new_bonds_angstrom": {"Ga14–O271": 1.92, "Ga29–O104": 2.11, "Zn43–O264": 1.98, "Zn44–O264": 2.01, "O82–Al176": 2.11, "Al178–O271": 1.7}, "broken_bonds_angstrom": {"Ga6–O258": 2.51, "Zn43–O245": 2.91, "Zn44–O253": 3.15, "O82–Al149": 2.64, "Al178–O264": 4.08}}]}}], "to_add_to_HSE06's_formation_energies_eV": {"with O from amorphous Al₂O₃ that is in equilibrium with the element Al": 5.0}, "charges_tried_and_not_held": {"HSE06": {"+2": "the charge or a change of bonds went elsewhere in the stack"}, "r²SCAN": {"+2": "a hole lay in the stack's own filled states, wholly or in part"}}, "agreement_of_the_functionals": {"formation_energies_of_one_sign": "4 of 4"}, "run_times": ["r²SCAN relaxation in our DFT code, 31 runs (270 to 271 atoms): 85 to 932 s each on 16 vCPUs (AMD EPYC, AMD EPYC 9755, Intel Xeon).", "search of the defect's forms with the learned potential PET-MAD, 2 runs (271 atoms): 590 to 713 s each on 16 vCPUs (AMD EPYC).", "r²SCAN single point with a search for lower states in our DFT code, 5 runs (270 to 271 atoms): 137 to 421 s each on 16 vCPUs (AMD EPYC, Intel Xeon).", "r²SCAN rough single points on the proposed forms in our DFT code, 6 runs (271 atoms): 93 to 189 s each on 16 vCPUs (AMD EPYC, AMD EPYC 9755, Intel Xeon).", "r²SCAN relaxation in our DFT code (271 atoms): 22 s on one H100.", "relaxations with a learned potential, and not DFT, 8 runs (271 atoms): 8 to 24 s each on one shared H100.", "HSE06 relaxation in our DFT code, 2 runs (270 to 540 atoms): 25 to 29 s each on one H200.", "HSE06 single point with a search for lower states in our DFT code, 9 runs (270 to 271 atoms): 588 to 8,143 s each on 32 vCPUs (AMD EPYC).", "HSE06 relaxation in our DFT code, 5 runs (271 atoms): 568 to 2,360 s each on 32 vCPUs (AMD EPYC, AMD EPYC 9755).", "HSE06 relaxation in our DFT code, 4 runs (271 atoms): 525 to 677 s each on 16 vCPUs (AMD EPYC, Intel Xeon Platinum 8488C).", "HISS single point with a search for lower states in our DFT code, 5 runs (270 to 271 atoms): 559 to 1,122 s each on 32 vCPUs (AMD EPYC).", "TASK single point with a search for lower states in our DFT code, 5 runs (270 to 271 atoms): 145 to 721 s each on 16 vCPUs (AMD EPYC, Intel Xeon).", "HSE06 relaxation in our DFT code, 4 runs (541 atoms): 45 to 119 s each on one H100."]}